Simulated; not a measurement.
{"formula": "BaIn2", "space_group": "Imma", "property": "Seebeck coefficient against doping and temperature", "of": {"carriers": "holes"}, "method": {"name": "Boltzmann equation at a constant relaxation time, on r²SCAN's bands with spin–orbit coupling", "program": "The DFT code and BoltzTraP2 26.3.1", "known_error": "In our tests on six undoped semimetals at 300 K, it had the wrong sign in four, and missed the measured coefficients by 9 to 177 μV/K. In later tests with the DFT code on ScAs and WSi₂, whose bands overlap by over 1 eV, it had the right signs, and missed their small coefficients by up to 7 μV/K. Our only test on a doped crystal whose bands overlap by over 0.1 eV in r²SCAN was Cu₃SbSe₄, which is really a semiconductor, and there it missed measured coefficients by up to 340 μV/K."}, "notes": ["Each mass is that of one parabolic band with as many holes and the same conductivity or Seebeck coefficient. Those are of the holes alone, and count the undoped crystal's own among them.", "The values without an axis are for grains of all orientations side by side.", "While one sign of carrier conducts, the coefficient depends on how the relaxation time changes with energy, and not on its length. The second set of values has scattering in proportion to the density of states, which in doped crystals missed measurements by more, nearly always falling short, and sometimes had the wrong sign. Among undoped semimetals it had the measured sign in CoSi, NbP, NbAs, TaAs and ScAs, but on r²SCAN's bands not in Fe₂VAl.", "Doping only moves the Fermi level in the static crystal's bands, which is crude at 10²¹ per cm³. Phonon drag and polarons are left out, and whether the crystal can be so doped or so heated isn't calculated."], "caution": "Some of these results are doubtful; see the notes after them.", "structure": {"cell": {"a": 5.28, "b": 8.61, "c": 8.606}, "sites": [["Ba", "4e", 0, 0.25, 0.0479], ["In", "8h", 0, 0.0686, 0.6609]], "relaxed_in": "r²SCAN", "starting_structure": "a calculated one from the Materials Project"}, "values": {"net_doping_per_cm3": [1e+18, 1e+19, 1e+20, 1e+21], "seebeck_coefficient_microvolt_per_K": {"300 K": [1, 1, 1, 10], "600 K": [3, 3, 4, 16], "900 K": [3, 4, 5, 19]}, "seebeck_coefficient_with_scattering_by_density_of_states_microvolt_per_K": {"300 K": [-10, -10, -8, 11], "600 K": [-15, -15, -13, 12], "900 K": [-10, -10, -9, 8]}, "seebeck_coefficient_by_axis_microvolt_per_K": {"a": {"300 K": [-10, -10, -11, 9], "600 K": [-15, -15, -15, 8], "900 K": [-16, -16, -15, 5]}, "b": {"300 K": [6, 6, 7, 17], "600 K": [11, 11, 13, 28], "900 K": [13, 14, 17, 35]}, "c": {"300 K": [17, 17, 16, 7], "600 K": [28, 28, 27, 16], "900 K": [31, 31, 31, 24]}}, "conductivity_over_relaxation_time_1e18_per_ohm_m_s": {"300 K": [92, 92, 93, 100], "600 K": [93, 93, 93, 100], "900 K": [95, 95, 96, 100]}, "conductivity_over_relaxation_time_by_axis_1e18_per_ohm_m_s": {"a": {"300 K": [140, 140, 140, 120], "600 K": [140, 140, 140, 130], "900 K": [140, 140, 140, 140]}, "b": {"300 K": [59, 59, 60, 77], "600 K": [61, 61, 62, 78], "900 K": [65, 65, 65, 80]}, "c": {"300 K": [79, 79, 82, 100], "600 K": [78, 78, 81, 100], "900 K": [79, 79, 81, 99]}}, "undoped_seebeck_coefficient_microvolt_per_K": {"300 K": 1, "600 K": 2, "900 K": 3}, "undoped_seebeck_coefficient_with_scattering_by_density_of_states_microvolt_per_K": {"300 K": -10, "600 K": -15, "900 K": -10}, "undoped_seebeck_coefficient_by_axis_microvolt_per_K": {"a": {"300 K": -10, "600 K": -15, "900 K": -16}, "b": {"300 K": 6, "600 K": 11, "900 K": 13}, "c": {"300 K": 17, "600 K": 28, "900 K": 31}}, "undoped_conductivity_over_relaxation_time_1e18_per_ohm_m_s": {"300 K": 92, "600 K": 93, "900 K": 95}, "undoped_conductivity_over_relaxation_time_by_axis_1e18_per_ohm_m_s": {"a": {"300 K": 140, "600 K": 140, "900 K": 140}, "b": {"300 K": 59, "600 K": 61, "900 K": 65}, "c": {"300 K": 79, "600 K": 78, "900 K": 79}}, "undoped_carriers_of_each_sign_per_cm3": {"300 K": 3.7e+20, "600 K": 4.1e+20, "900 K": 4.8e+20}, "fermi_level_below_the_valence_band_top_eV": {"300 K": [0.41, 0.41, 0.43, 0.58], "600 K": [0.41, 0.41, 0.43, 0.58], "900 K": [0.41, 0.41, 0.42, 0.57]}, "conductivity_mass_in_electron_masses": {"300 K": [0.22, 0.22, 0.23, 0.34], "600 K": [0.24, 0.24, 0.25, 0.35], "900 K": [0.27, 0.27, 0.28, 0.37]}, "seebeck_mass_in_electron_masses": {"300 K": [0.63, 0.63, 0.63, 0.81], "600 K": [0.6, 0.61, 0.62, 0.72], "900 K": [0.61, 0.61, 0.63, 0.67]}, "highest_power_factor_over_relaxation_time_1e10_W_per_m_K2_s": {"300 K": 1.1, "600 K": 2.5, "900 K": 3.6}, "doping_at_that_power_factor_per_cm3": {"300 K": 1e+21, "600 K": 1e+21, "900 K": 1e+21}, "seebeck_coefficient_at_that_power_factor_microvolt_per_K": {"300 K": 10, "600 K": 16, "900 K": 19}, "overlap_of_these_bands_eV": 0.78}, "ground_state": {"method": "r²SCAN", "program": "dft", "energy_above_hull_meV_per_atom": 0, "magnetic_order": "none"}, "notes_on_the_results": {"notes": ["The undoped crystal's own electrons and holes change the coefficient by 10 μV/K or more up to 10²¹ per cm³ at 300 K, up to 10²¹ at 600 K and up to 10²¹ at 900 K, and the second set's often at heavier doping and lower temperature too. Those values hang on the overlap, and on giving electrons and holes the same relaxation time. r²SCAN can close a real gap. HSE06 gives these bands no gap.", "The bands have an overlap of 0.78 eV, against an overlap of 0.80 eV without spin–orbit coupling. A narrow gap or an overlap can change much with the method, and these results with it.", "Within 0.3 eV of their top, the valence bands have maxima at a point near k = (0.02, 1, 0) (2 valleys) and at a point near k = (0.18, 0.04, 0.93) (2 valleys, 0.07 eV lower). Here k is in the reciprocal axes of the conventional cell. Valleys with a barrier of under 15 meV between them count as one.", "BoltzTraP2 interpolated the bands from 754 k-points that symmetry leaves distinct, and misses further points in and around the overlap by about 5 meV.", "If the real crystal has a gap, even HSE06 may leave it too narrow or closed, since the structure was relaxed without one, which can move the bonds that set it.", "The undoped values hang on the overlap, and the coefficient above all on the assumption that electrons and holes have the same relaxation time. At 300, 600 and 900 K the two sets disagree even in its sign, so the bands alone don't settle it.", "The highest power factor is sought among the dopings of 10¹⁷ to 10²¹ per cm³ that give the coefficient the carriers' own sign, and leave the Fermi level within 0.5 eV of the overlap. At 300, 600 and 900 K it is still rising at one of those limits. At 300, 600 and 900 K its coefficient is under 100 μV/K in size, so the carriers' own conduction of heat would leave a poor thermoelectric.", "The remaining notes are on the crystal's structure and ground state.", "Learned potentials relaxed some other structures of this formula and put them higher, and DFT didn't calculate them, so one may still be lower."]}, "run_times": {"this_property": ["r²SCAN+SOC single point with band energies, 4 runs (6 atoms, 256 k-points): from 15 s (bands at 38 k-points) to 82 s (bands at 222 k-points) on 16 vCPUs, summing to 2.9 min.", "BoltzTraP2, band interpolation and Boltzmann transport (6 atoms, 9 bands, 754 irreducible k-points): 14 s on 4 vCPUs (AMD EPYC).", "BoltzTraP2, band interpolation and search for valleys (6 atoms, 9 bands, 754 irreducible k-points): 14 s on 4 vCPUs (AMD EPYC).", "Together these used 49 vCPU-minutes."]}}